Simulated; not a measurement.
{"formula": "Co2Rh9Ir", "space_group": "P4/mmm", "property": "relaxed structure and formation energy", "method": {"name": "r²SCAN", "program": "dft", "known_error": "On magnetic metals in our tests, it missed measured formation enthalpies by 0.08 eV per atom and volumes by 2% on average. Its competing phases and elements may have used any of our builds. Put on one zero, their energies agreed within 0.13 meV per atom in nine of ten, but about one magnetic run in fifty ended in another state."}, "notes": ["A learned potential took the relaxation's first steps, and DFT finished it. No distortion of lower symmetry was looked for, except any that an order of spins or orbitals brings, so the crystal may be unstable against one.", "The values with spin–orbit coupling rest on a further run, with no atom moved and the spins started along c. All the others leave it out.", "The hull is built from a list of measured and predicted phases of these elements, in the same method. Most of those were relaxed by a learned potential and then loosely by DFT, which in a few left the potential's cell as it was.", "In our tests the cohesive energies of 22 transition metals missed by 0.4 eV per atom on average, and a compound carries its elements' errors in proportion.", "The states at the Fermi level are averaged over about 0.1 eV.", "A label such as Rh1 counts that element's sites, in the structure's order.", "The formation energy is relative to ferromagnetic fcc Co (lower in r²SCAN than its usual form), fcc Rh and fcc Ir.", "Our list of phases has no other structure of this formula, so none was compared.", "r²SCAN puts the magnetic metals Cr, Fe and Co too low in energy beside many of their compounds, so one that has been made can seem unstable, most of all where that element is among its competing phases. In our tests, the formation energies of CoSb, Co₂P, Zr₂Co, HfCo₂, FeGe, FeSi and Cr₃Si lay about 0.1 to 0.2 eV per atom above measured ones, but those of Pt's alloys with Cr or Fe (CrPt₃, FePt, FePt₃ and Fe₃Pt) lay about as far below.", "r²SCAN can give a metal moments that are too large, or that the real one lacks, and can choose the wrong order."], "structure": {"cell": {"a": 3.79, "c": 11.238}, "sites": [["Co", "2g", 0, 0, 0.3379], ["Rh", "1c", 0.5, 0.5, 0], ["Rh", "2e", 0, 0.5, 0.5], ["Rh", "2h", 0.5, 0.5, 0.3339], ["Rh", "4i", 0, 0.5, 0.1697], ["Ir", "1a", 0, 0, 0]], "relaxed_in": "r²SCAN", "before_relaxation": {"source": "a calculated one from the Alexandria database", "space_group": "P4/mmm", "cell": {"a": 3.813, "c": 11.384}, "sites": [["Co", "2g", 0, 0, 0.3357], ["Rh", "1c", 0.5, 0.5, 0], ["Rh", "2e", 0, 0.5, 0.5], ["Rh", "2h", 0.5, 0.5, 0.3343], ["Rh", "4i", 0, 0.5, 0.1697], ["Ir", "1a", 0, 0, 0]]}}, "values": {"formation_energy_eV_per_atom": 0.015, "energy_above_hull_meV_per_atom": 32, "cohesive_energy_eV_per_atom": 5.45, "band_gap_eV": 0.0, "states_at_fermi_level_per_eV_per_atom": 0.97, "unenhanced_sommerfeld_coefficient_mJ_per_K2_per_mol_of_atoms": 2.28, "density_g_per_cm3": 12.71, "volume_Å3_per_atom": 13.45, "magnetic_order": "antiferromagnetic", "kind_of_order_is_decided_in_this_method": true, "net_moment_μB_per_formula_unit": 0.0, "formation_energy_with_spin_orbit_eV_per_atom": 0.013, "band_gap_with_spin_orbit_eV": 0.0, "states_at_fermi_level_with_spin_orbit_per_eV_per_atom": 0.97, "dimensions_of_bonding": 3, "is_polar": false, "nearest_neighbours_Å": {"Co–Rh": 2.63, "Rh–Rh": 2.64, "Rh–Ir": 2.68}, "neighbours": {"Co": "12 Rh (4 at 2.63 and 8 at 2.68 Å) [cuboctahedron]", "Rh1": "4 Ir at 2.68 Å and 8 Rh at 2.69 Å [cuboctahedron]", "Rh2": "4 Co at 2.63 Å and 8 Rh (4 at 2.66 and 4 at 2.68 Å) [cuboctahedron]", "Rh3": "8 Rh (4 at 2.64 and 4 at 2.66 Å) and 4 Co at 2.68 Å [cuboctahedron]", "Rh4": "8 Rh (2 at 2.64, 4 at 2.68 and 2 at 2.69 Å), 2 Co at 2.68 Å and 2 Ir at 2.69 Å [cuboctahedron]", "Ir": "12 Rh (4 at 2.68 and 8 at 2.69 Å) [cuboctahedron]"}, "shortest_distances_of_other_pairs_Å": {"Co–Co": 3.64, "Ir–Ir": 3.79, "Co–Ir": 3.8}, "lowest_mixture_of_other_formulas": [{"formula": "Rh4Ir", "space_group": "I4/m", "share_of_atoms": 0.417, "formation_energy_eV_per_atom": -0.018, "structure_is_from": "Alexandria"}, {"formula": "Co7Rh6", "space_group": "R-3m", "share_of_atoms": 0.309, "formation_energy_eV_per_atom": -0.029, "structure_is_from": "our own calculations"}, {"formula": "Rh", "share_of_atoms": 0.274}], "energy_above_that_mixture_meV_per_atom": 32}, "run_times": {"relaxation_and_ground_state": ["The learned potential PET-OMat, first guess at the structure, which DFT may not use (12 atoms): 10 s on 4 vCPUs (AMD EPYC).", "r²SCAN single point, 6 runs (12 atoms): from 12 s (288 k-points, light settings) to 37 s (288 k-points, spin-polarised, light settings) on 4 vCPUs (Intel Xeon), summing to 2.5 min.", "r²SCAN single point, 15 runs (spin-polarised): from 10 s (24 atoms, 144 k-points, light settings) to 3.1 min (48 atoms, 96 k-points, light settings) on 16 vCPUs, summing to 9.0 min.", "r²SCAN relaxation, 5 runs (spin-polarised): from 11 s (12 atoms, 256 k-points, 4 steps) to 37 s (24 atoms, 324 k-points, 4 steps) on 16 vCPUs (AMD EPYC), summing to 1.7 min.", "r²SCAN single point with band energies (24 atoms, 324 k-points, bands at 96 k-points, spin-polarised): 2.5 min on 16 vCPUs (Intel Xeon).", "r²SCAN single point with density of states (24 atoms, 98 k-points, 784-point k-mesh for the density of states, spin-polarised): 78 s on 16 vCPUs (Intel Xeon).", "r²SCAN+SOC single point with density of states (24 atoms, 98 k-points, 784-point k-mesh for the density of states): 2.4 min on 16 vCPUs (AMD EPYC).", "Together these used 4.7 vCPU-hours."]}}